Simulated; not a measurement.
{"formula": "TiPd6Te", "space_group": "P4/mmm", "property": "relaxed structure and formation energy", "method": {"name": "r²SCAN", "program": "dft", "known_error": "On alloys and other crystals with few anions or none in our tests, it missed measured formation enthalpies by 0.05 eV per atom and volumes by 1.5% on average. Its competing phases and elements may have used any of our builds. Put on one zero, their energies agreed within 0.13 meV per atom in nine of ten, but about one magnetic run in fifty ended in another state."}, "notes": ["A learned potential took the relaxation's first steps, and DFT finished it. No distortion of lower symmetry was looked for, except any that an order of spins or orbitals brings, so the crystal may be unstable against one.", "The values with spin–orbit coupling rest on a further run, with no atom moved. All the others leave it out.", "The hull is built from a list of measured and predicted phases of these elements, in the same method. Most of those were relaxed by a learned potential and then loosely by DFT, which in a few left the potential's cell as it was.", "In our tests the cohesive energies of 22 transition metals missed by 0.4 eV per atom on average, and a compound carries its elements' errors in proportion.", "The states at the Fermi level are averaged over about 0.1 eV.", "A label such as Pd1 counts that element's sites, in the structure's order.", "Our list of phases has no other structure of this formula, so none was compared."], "structure": {"cell": {"a": 3.965, "c": 8.046}, "sites": [["Ti", "1a", 0, 0, 0], ["Pd", "1c", 0.5, 0.5, 0], ["Pd", "1d", 0.5, 0.5, 0.5], ["Pd", "4i", 0, 0.5, 0.2316], ["Te", "1b", 0, 0, 0.5]], "relaxed_in": "r²SCAN", "before_relaxation": {"source": "a calculated one from the Alexandria database", "space_group": "P4/mmm", "cell": {"a": 3.999, "c": 8.088}, "sites": [["Ti", "1a", 0, 0, 0], ["Pd", "1c", 0.5, 0.5, 0], ["Pd", "1d", 0.5, 0.5, 0.5], ["Pd", "4i", 0, 0.5, 0.2329], ["Te", "1b", 0, 0, 0.5]]}}, "values": {"formation_energy_eV_per_atom": -0.423, "energy_above_hull_meV_per_atom": 60, "cohesive_energy_eV_per_atom": 4.37, "band_gap_eV": 0.0, "states_at_fermi_level_per_eV_per_atom": 0.59, "unenhanced_sommerfeld_coefficient_mJ_per_K2_per_mol_of_atoms": 1.4, "density_g_per_cm3": 10.69, "volume_Å3_per_atom": 15.81, "magnetic_order": "none", "formation_energy_with_spin_orbit_eV_per_atom": -0.419, "band_gap_with_spin_orbit_eV": 0.0, "states_at_fermi_level_with_spin_orbit_per_eV_per_atom": 0.59, "dimensions_of_bonding": 3, "is_polar": false, "nearest_neighbours_Å": {"Pd–Pd": 2.72, "Ti–Pd": 2.72, "Pd–Te": 2.8}, "neighbours": {"Ti": "12 Pd (8 at 2.72 and 4 at 2.80 Å) [cuboctahedron]", "Pd1": "8 Pd at 2.72 Å and 4 Ti at 2.80 Å [cuboctahedron]", "Pd2": "4 Te at 2.80 Å and 8 Pd at 2.93 Å", "Pd3": "2 Ti at 2.72 Å, 8 Pd (2 at 2.72, 4 at 2.80 and 2 at 2.93 Å) and 2 Te at 2.93 Å", "Te": "12 Pd (4 at 2.80 and 8 at 2.93 Å) [TePd₁₂ cuboctahedron]"}, "shortest_distances_of_other_pairs_Å": {"Ti–Ti": 3.96}, "lowest_mixture_of_other_formulas": [{"formula": "TiPd5", "space_group": "Cmmm", "share_of_atoms": 0.562, "formation_energy_eV_per_atom": -0.491, "structure_is_by_analogy": true}, {"formula": "Pd3Te2", "space_group": "R32", "share_of_atoms": 0.312, "formation_energy_eV_per_atom": -0.398, "structure_is_from": "OQMD"}, {"formula": "TiPd3", "space_group": "P6_3/mmc", "share_of_atoms": 0.125, "formation_energy_eV_per_atom": -0.658, "structure_is_from": "the Materials Project"}], "energy_above_that_mixture_meV_per_atom": 60}, "notes_on_the_results": {"notes": ["Through its 4 Te, Pd2 shares edges with 12 Pd, and corners with 20 Pd (Pd–Te–Pd 119 to 180°). Through its 2 Te, Pd3 shares edges with 3 Pd, and corners with 16 Pd (Pd–Te–Pd 57 to 180°). That count leaves out Ti.", "The formation energy is relative to ω-Ti (lower in r²SCAN than its usual form), fcc Pd (ferromagnetic in r²SCAN, unlike the real metal; the moments lower that metal by about 10 meV per Pd atom) and trigonal Te.", "No lower state came from starting with parallel or opposed spins."]}, "run_times": {"relaxation_and_ground_state": ["The learned potential PET-MAD, first guess at the structure, which DFT may not use (8 atoms): 13 s on 4 vCPUs (AMD EPYC).", "r²SCAN single point, 10 runs: from 7 s (8 atoms, 294 k-points, light settings) to 23 s (16 atoms, 150 k-points, spin-polarised, light settings) on 4 vCPUs (AMD EPYC), summing to 2.0 min.", "r²SCAN single point, 2 runs (16 atoms, spin-polarised, light settings): 10 s (196 k-points) and 14 s (150 k-points) on 16 vCPUs (AMD EPYC).", "r²SCAN relaxation (8 atoms, 294 k-points, 6 steps): 16 s on 4 vCPUs (AMD EPYC).", "r²SCAN single point with band energies (8 atoms, 384 k-points, bands at 164 k-points): 16 s on 4 vCPUs (AMD EPYC).", "r²SCAN single point with density of states (8 atoms, 144 k-points, 1,152-point k-mesh for the density of states): 10 s on 4 vCPUs (AMD EPYC).", "r²SCAN+SOC single point with density of states (8 atoms, 144 k-points, 1,152-point k-mesh for the density of states): 20 s on 16 vCPUs (AMD EPYC).", "Together these used 24 vCPU-minutes."]}}